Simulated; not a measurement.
{"formula": "Mg2ZnMoN4", "space_group": "I-42m", "property": "electric field gradients and quadrupole couplings", "method": {"name": "r²SCAN", "program": "dft", "known_error": "In our tests on 74 crystals, 83 quadrupole couplings of various elements lay typically 10% from the measured ones, and within 25% four times in five, though small ones can be far off."}, "notes": ["The gradients are for atoms at rest. Vzz is the tensor's principal value of largest size. A coupling is the size of eQVzz/h, for the isotope's tabulated quadrupole moment Q (Stone, IAEA, INDC(NDS)-0833, 2021).", "The remaining notes are on the crystal's structure and ground state.", "The gap in r²SCAN is typically 20 to 30% too narrow, by our tests."], "structure": {"cell": {"a": 4.641, "c": 9.326}, "sites": [["Mg", "4d", 0, 0.5, 0.25], ["Zn", "2a", 0, 0, 0], ["Mo", "2b", 0, 0, 0.5], ["N", "8i", 0.2316, 0.2316, 0.3846]], "relaxed_in": "r²SCAN", "starting_structure": "a calculated one from the Alexandria database"}, "values": {"sites": {"Mg": {"Vzz_1e21_V_per_m2": -0.58, "asymmetry": 0.0, "isotope": "25Mg", "quadrupole_coupling_size_MHz": 2.77, "highest_NQR_line_MHz": 0.832}, "Zn": {"Vzz_1e21_V_per_m2": 3.11, "asymmetry": 0.0, "isotope": "67Zn", "quadrupole_coupling_size_MHz": 9.17, "highest_NQR_line_MHz": 2.75}, "Mo": {"Vzz_1e21_V_per_m2": 2.69, "asymmetry": 0.0, "isotope": "95Mo", "quadrupole_coupling_size_MHz": 1.43, "highest_NQR_line_MHz": 0.429}, "N": {"Vzz_1e21_V_per_m2": 1.87, "asymmetry": 0.31, "Vzz_axis": "towards a neighbouring Zn", "isotope": "14N", "quadrupole_coupling_size_MHz": 0.926, "highest_NQR_line_MHz": 0.767}}}, "ground_state": {"method": "r²SCAN", "program": "dft", "energy_above_hull_meV_per_atom": 34, "magnetic_order": "none"}, "notes_on_the_results": {"notes": ["By Löwdin's projections, N's p orbital along the axis of Vzz holds 1.51 electrons, and the two across it 1.53 each on average. These counts move charge from anions to cations, so they compare only between sites with like neighbours, and to about 0.03 electron. In our tests an imbalance of under 0.2 electron followed the gradient poorly."]}, "run_times": {"this_property": ["r²SCAN single point with electric field gradients (8 atoms, 400 k-points): 10 s on 4 vCPUs (AMD EPYC).", "r²SCAN single point (8 atoms, 400 k-points): 17 s on 4 vCPUs (AMD EPYC).", "Together these used 1.8 vCPU-minutes."]}}